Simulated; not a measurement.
{"formula": "Ag2VO2(AsO4)", "space_group": "P-1", "property": "surface energy and band edges", "of": {"face": "(0 1 1)", "termination": "Ag, with O at 0.48 Å beneath it as cut"}, "method": {"name": "r²SCAN on a slab", "program": "dft"}, "notes": ["The cut breaks 13.5 Ag–O (2.30 to 2.59 Å) and 3.4 V–O (2.28 Å) bonds per nm², besides 3.4 Ag–O (2.66 Å) contacts, for the two new faces together.", "The slab is bare and stoichiometric. A learned potential (PET-OMat) chose its cut and starting positions, from which r²SCAN relaxed it.", "The remaining notes are on the crystal's structure and ground state.", "r²SCAN puts Cu's and Ag's filled d levels too high, so such a compound's gap is typically 0.8 to 1.5 eV too narrow, and can close."], "caution": "Some of these results are doubtful; see the notes after them.", "values": {"surface_energy_J_per_m2": null, "ionisation_energy_eV": null, "electron_affinity_eV": null}, "structure": {"cell": {"a": 6.424, "b": 6.376, "c": 7.098, "alpha": 92.69, "beta": 115.85, "gamma": 89.47}, "sites": [["Ag", "2i", 0.1098, 0.3851, 0.2106], ["Ag", "2i", 0.3136, 0.5956, 0.6514], ["V", "2i", 0.1196, 0.08, 0.7296], ["As", "2i", 0.3461, 0.8504, 0.1906], ["O", "2i", 0.0022, 0.7952, 0.4999], ["O", "2i", 0.1653, 0.9966, 0.2579], ["O", "2i", 0.2103, 0.2685, 0.9083], ["O", "2i", 0.2259, 0.8114, 0.926], ["O", "2i", 0.3963, 0.6191, 0.3075], ["O", "2i", 0.4075, 0.0053, 0.7201]], "relaxed_in": "r²SCAN", "starting_structure": "a calculated one from the Materials Project", "slab": {"atoms": 60, "thickness_A": 13.2, "surface_cell": {"a": 6.42, "b": 9.8, "gamma": 109.5}}}, "ground_state": {"method": "r²SCAN", "program": "dft", "energy_above_hull_meV_per_atom": 1, "magnetic_order": "none"}, "notes_on_the_results": {"notes": ["More than 3.5 Å below the face, neighbouring atoms move 0.6 Å against each other as the slab relaxes, so it may no longer be a piece of this crystal. So its figures are unreliable, and none is given as a value.", "The remaining notes are on the crystal's structure and ground state.", "The crystal's relaxation moved far from the starting structure."], "on_the_method": {"known_error": "None applies, since it gives no value."}}, "run_times": {"this_property": ["The learned potential PET-OMat, first guess at the structure, which DFT may not use (20 atoms): 11 s on 4 vCPUs (AMD EPYC).", "The learned potential PET-OMat, screening and relaxations of candidate slabs, 3 runs (at most 128 atoms): from 2.6 min (1 face) to 18 min (16 faces) on 16 vCPUs, summing to 28 min.", "r²SCAN relaxation in a fixed cell (60 atoms, 6 k-points, cell with vacuum, 8 steps): 81 s on 4 vCPUs (Intel Xeon 6975P-C).", "r²SCAN single point (60 atoms, 12 k-points, cell with vacuum): 3 s on one H100 GPU.", "r²SCAN single point, 2 runs (20 atoms, 72 k-points): 23 to 33 s each on 4 vCPUs (Intel Xeon).", "r²SCAN single point (20 atoms, 4×4×4 k-mesh): 18 s on 16 vCPUs (Intel Xeon).", "r²SCAN relaxation in a fixed cell, 3 runs (cell with vacuum): from 32 s (40 atoms, 9 k-points, 9 steps) to 43 s (60 atoms, 9 k-points, 10 steps) on 16 vCPUs (AMD EPYC), summing to 1.9 min.", "r²SCAN single point, 3 runs (cell with vacuum): from 24 s (40 atoms, 16 k-points) to 40 s (60 atoms, 16 k-points) on 16 vCPUs (AMD EPYC), summing to 93 s.", "r²SCAN single point (40 atoms, 4 k-points, cell with vacuum): 28 s on 4 vCPUs (AMD EPYC).", "r²SCAN single point with band energies (60 atoms, 16 k-points, bands at 20 k-points, cell with vacuum): 57 s on 16 vCPUs (AMD EPYC).", "r²SCAN single point with band energies, 2 runs (20 atoms, 36 k-points, bands at 1 k-point): 14 to 15 s each on 4 vCPUs (AMD EPYC).", "HSE06 single point with band energies (20 atoms, 36 k-points, bands at 8 k-points): 34 s on 16 vCPUs (AMD EPYC).", "HSE06 single point (40 atoms, 4 k-points, cell with vacuum): 34 s on 16 vCPUs (AMD EPYC).", "Together these used 9.3 vCPU-hours and 3 s of an H100.", "These runs were for 3 cuts of its faces together."]}}